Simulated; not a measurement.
{"subject": "A step of wet etching: the Zr–O bond of Zr(OH)₃–OZr(OH)₃, attacked in water by HF₂⁻, with 1 further water molecule", "context": "The cluster is a free molecule that stands for one site of ZrO₂, with no lattice to hold it. A metal starts with at most four neighbours here, fewer than it has in many solids, and so may react far more easily than its film. Its levels include its uptake of water, which is taken to be fast, so they aren't like for like with a nonmetal's. It can take up only the case's own few waters, which it shares with any second metal, so it may still have too few. The etchant is met in buffered and dilute HF. Clusters and etchants are crossed systematically, so this needn't be a workable etch, and one step's rate isn't a film's etch rate.", "cluster_smiles": "[OH][Zr]([OH])([OH])[O:2][Zr:1]([OH])([OH])[OH]", "etchant_smiles": "[F-:3].F", "numbered_atoms": "1 is the centre, 2 leaves it, and 3 or an atom like it attacks. Protons on N, O, S and halogens are free to move, so the names are of the starting forms.", "total_charge": -1, "method": {"search": "A learned potential (OrbMol-v2), with a correction for the solvent that we fitted to DFT, searched at random for the complexes, intermediates and saddles, with protons passing directly or by way of the other molecules. It kept only paths on which the named etchant breaks the named bond, though a water may bind the centre too, and which leave the cluster's other bonds whole. So an attack by another of the molecules, on another bond or on a capping group may be faster. It also left out structures with a further bridge to a metal, which can be much lower. Most of that search ran on a quicker network that we taught to copy the potential, which then refined the lowest. A second search tried more of the waters on each metal, and other ways of sharing them and their protons, at the minima and saddles of the likelier paths, and a third did so again at those that then seemed to decide the barrier. DFT converged those that seemed clearly lower, and ωB97M-V chose among them. B3LYP-D4 binds each of a metal's ligands about 10 kJ/mol more weakly than ωB97M-V. That, and its liking for H₃O⁺, were then allowed for in choosing those forms, the paths and the side wells. All structures are closed shells, so no path by way of radicals, or of the solid's own electrons and holes, was searched.", "structures_and_vibrations": "B3LYP-D4 in PySCF, in a C-PCM continuum of water with SMD's radii (but at least 2 Å for metals), then converged the lowest candidates, followed each saddle downhill to both its ends by relaxations in short steps, and gave the vibrations, by differences of its forces. Its basis is def2-SVP on H to F, and def2-TZVP on heavier atoms without the main groups' f functions, with diffuse functions on N, chalcogens and halogens. Every structure, vibration and energy here is from DFT or beyond. ", "energies": "Final energies are single points by PySCF, in the def2-TZVPD basis with density fitting, in SMD's continuum of water at 25 °C, with SMD18's radii for Br and I and at least 2 Å for each metal. Elements past Kr have def2's scalar-relativistic core potentials, and there is no other relativity, no spin–orbit coupling and no counterpoise correction. The second continuum is C-PCM, with 1.2 times the van der Waals radii (1.32 Å for H, and at least 2.4 Å for metals) and no surface tensions. The values in a vacuum are on the same structures. There most ions with two or more negative charges don't bind their last electrons, which only the basis holds in. CCSD(T) is a composite estimate of its basis limit in a vacuum, with ωB97M-V's solvation energy added: Hartree–Fock in quadruple zeta, MP2's correlation extrapolated from triple and quadruple zeta (both by PySCF), and Psi4's DLPNO-CCSD(T) less its local MP2 in triple zeta, with its normal cut-offs, but for a tight one on pairs and looser ones on triples. The bases are jun-cc-pV(n+d)Z for H, B to F and Al to Cl, cc-pwCVnZ for the d block, and aug-cc-pwCVnZ less its highest diffuse shell for the heavier p block, with core potentials from Cu on. The d block's outer cores and the heavier p block's d shells are correlated, and other cores are frozen. On 14 small reactions of ours, the local approximation was 0.014 eV (0.6% of their mean size) from canonical CCSD(T) on average, and at most 0.04 eV (3%), and bound every complex a little too weakly.", "charges_and_bond_orders": "Charges, Wiberg's bond orders (both in intrinsic atomic orbitals) and frontier levels are ωB97M-V's in SMD. Atoms are numbered by their lines in that point's own structure, and angles are in degrees.", "free_energies": "A free energy adds to each method's energy the zero-point and thermal terms of a rigid rotor and harmonic oscillator, with Grimme's free-rotor entropy for soft modes, at 1 mol/L. Each state is the lowest arrangement that was found for it, with no symmetry number or entropy of conformers, so values are for one bond. Changes of conformer and of hydrogen bonds, the moves of protons away from an intermediate's centre or within the reactants' and products' complexes, and a metal's uptake of water are all taken to be fast.", "barriers_and_rates": "The barrier is the largest rise in free energy along the path, from the separate reactants, their complex, or any intermediate that is reached before that rise's top. B3LYP-D4, with estimated thermal terms, judges which minima off the path are so reached. But where such a minimum seemed deep enough to raise the barrier, and its way in lay within about 30 kJ/mol of that top, ωB97M-V at 25 °C settles it for all methods. Every method's barrier is along the path that is lowest by ωB97M-V, which needn't be its own lowest. Rates are Eyring's, with no tunnelling or recrossing. The continuum is that of pure water at 25 °C at every temperature, which is a rough stand-in for a hot or concentrated bath, and its own entropy is counted in the energy. Bringing molecules together costs a gas's entropy here, so a barrier from the separate reactants probably grows too fast with temperature, by roughly 15 kJ/mol in 100 K, and these rates give no reliable activation energy."}, "known_errors": "These calculations missed their check against measurements, in every method. On 31 measured rates of molecules in water, ωB97M-V's barriers are 13 kJ/mol (17%) off on average, which is over a hundredfold in rate. It orders 49 of 53 clearly different pairs of molecules' rates rightly, but its differences are about as far off as the measured ones are large. Against 19 etch rates of Si, Ge and their compounds, each taken as one site's barrier, it's 27 kJ/mol (30%) off, and orders only 16 of 21 clear pairs rightly, so it doesn't predict selectivities. Its 22 activation energies are 30 kJ/mol (51%) too low on average. No molecule tested an oxidation, fluoride's attack on Si, or any bond of Si or Ge but Si–O, and nothing tested HfO₂, ZrO₂, a low-k film or any III–V compound but AlN. For metals, ωB97M-V's barriers are 15 kJ/mol (29%) too low on average for eight exchanges on dissolved Al and Ga. Against nine etch rates of metals' oxides they are 44 (54%) too low, and order only 8 of 14 clear pairs rightly. The continuum alone hydrates a small ion too weakly, so with few waters the separate reactants lie too high, by tens of kJ/mol where there are none, and the levels above them are too low. The barrier can still be much higher, with so little water to carry a proton or hydrate the group that leaves. In our own tests, three new searches in place of the one, with an earlier and less thorough way of following them up, moved 102 barriers by 4 kJ/mol (6%) on average, 13 of them by over 10, and by at most 26. Converging and vibrating the structures again in a triple-zeta basis on every atom moved 21 smaller cases' barriers by 1.2 kJ/mol (1.4%) on average, and by at most 4. The forces leave out the grid's response. Adding it, on a finer grid, moved 34 structures' free energies by 0.3 kJ/mol on average (0.4% of a typical barrier), and by at most 3.", "separate_reactants": {"about": "The zero of every level is the cluster alone at 1 mol/L, and the etchant together with its waters at 1 mol/L, each in the continuum. Its metal has taken up no more water there, so the other levels include any that it then binds.", "cluster": {"centre": "Zr6", "centre's_charge": 1.84, "centre's_neighbours": [{"atoms": "Zr6–O5", "group": "O(Zr), which leaves", "length_ang": 1.965, "bond_order": 0.93, "charge": -0.84, "hydrogen_bonds_accepted": 0}, {"atoms": "Zr6–O7", "group": "OH", "length_ang": 2.01, "bond_order": 0.8, "charge": -0.86, "hydrogen_bonds_accepted": 1, "angle_from_the_leaving_atom": 103}, {"atoms": "Zr6–O8", "group": "OH", "length_ang": 1.994, "bond_order": 0.86, "charge": -0.87, "hydrogen_bonds_accepted": 0, "angle_from_the_leaving_atom": 111}, {"atoms": "Zr6–O9", "group": "OH", "length_ang": 1.986, "bond_order": 0.89, "charge": -0.86, "hydrogen_bonds_accepted": 0, "angle_from_the_leaving_atom": 114}], "highest_filled_eV": -10.892, "lowest_empty_eV": 0.507}, "etchant_with_its_waters": {"molecules": "HF₂⁻ + H₂O", "highest_filled_eV": -11.22, "imaginary_modes_counted_as_real_per_cm": ["16i"]}}, "mechanism": "binding first: the metal takes a new group, beside its waters or in place of one, and the bond breaks afterwards", "lowest_path_found": [{"point": "the reactants' complex", "molecules": "Zr₂H₉O₈⁺ + 2 F⁻", "free_energy_at_25_C_kJ_per_mol": {"ωB97M-V": -2.2, "PBE0-D3(BJ)": -0.2, "r²SCAN-D4": -13.9, "LC-ωPBE-D3(BJ)": 0.1, "ωB97M-V in C-PCM": -12.0}, "energy_without_thermal_terms_by_ωB97M-V_kJ_per_mol": -82.3, "centre": "Zr6", "centre's_charge": 1.78, "centre's_neighbours": [{"atoms": "Zr6–O5", "group": "O(Zr), which leaves", "length_ang": 1.95, "bond_order": 0.97, "charge": -0.84, "hydrogen_bonds_accepted": 0}, {"atoms": "Zr6–O7", "group": "OH", "length_ang": 2.007, "bond_order": 0.84, "charge": -0.87, "hydrogen_bonds_accepted": 0, "angle_from_the_leaving_atom": 107}, {"atoms": "Zr6–O8", "group": "OH₂", "length_ang": 2.255, "bond_order": 0.36, "charge": -0.74, "hydrogen_bonds_accepted": 0, "angle_from_the_leaving_atom": 103}, {"atoms": "Zr6–O9", "group": "OH", "length_ang": 1.993, "bond_order": 0.9, "charge": -0.84, "hydrogen_bonds_accepted": 0, "angle_from_the_leaving_atom": 107}, {"atoms": "Zr6–O12", "group": "OH₂", "length_ang": 2.188, "bond_order": 0.44, "charge": -0.76, "hydrogen_bonds_accepted": 0, "angle_from_the_leaving_atom": 99}]}, {"point": "saddle 1", "what": "Between the two ends of its descents, Zr6–F10 forms.", "unstable_mode_per_cm": "77i", "that_mode_mostly_changes": ["Zr6–F10"], "free_energy_at_25_C_kJ_per_mol": {"ωB97M-V": 11.5, "PBE0-D3(BJ)": 12.7, "r²SCAN-D4": 0.2, "LC-ωPBE-D3(BJ)": 13.2, "ωB97M-V in C-PCM": -4.7}, "energy_without_thermal_terms_by_ωB97M-V_kJ_per_mol": -61.9, "centre": "Zr6", "centre's_charge": 1.79, "centre's_neighbours": [{"atoms": "Zr6–O5", "group": "O(Zr), which leaves", "length_ang": 1.972, "bond_order": 0.88, "charge": -0.84, "hydrogen_bonds_accepted": 0}, {"atoms": "Zr6–O7", "group": "OH", "length_ang": 2.012, "bond_order": 0.82, "charge": -0.89, "hydrogen_bonds_accepted": 0, "angle_from_the_leaving_atom": 110}, {"atoms": "Zr6–O8", "group": "OH", "length_ang": 1.971, "bond_order": 0.94, "charge": -0.88, "hydrogen_bonds_accepted": 0, "angle_from_the_leaving_atom": 105}, {"atoms": "Zr6–O9", "group": "OH", "length_ang": 2.007, "bond_order": 0.83, "charge": -0.92, "hydrogen_bonds_accepted": 0, "angle_from_the_leaving_atom": 110}, {"atoms": "Zr6–F10", "group": "F", "length_ang": 3.167, "bond_order": 0.05, "charge": -0.71, "hydrogen_bonds_accepted": 2, "angle_from_the_leaving_atom": 74}]}, {"point": "intermediate 1", "what": "an intermediate with the bond whole, and a new group other than water on the metal", "molecules": "Zr₂H₉O₈F + F⁻", "free_energy_at_25_C_kJ_per_mol": {"ωB97M-V": -65.7, "PBE0-D3(BJ)": -51.5, "r²SCAN-D4": -69.9, "LC-ωPBE-D3(BJ)": -58.5, "ωB97M-V in C-PCM": -90.9}, "energy_without_thermal_terms_by_ωB97M-V_kJ_per_mol": -151.3, "centre": "Zr6", "centre's_charge": 1.8, "centre's_neighbours": [{"atoms": "Zr6–O5", "group": "O(Zr), which leaves", "length_ang": 1.974, "bond_order": 0.89, "charge": -0.84, "hydrogen_bonds_accepted": 0}, {"atoms": "Zr6–O7", "group": "OH", "length_ang": 2.016, "bond_order": 0.81, "charge": -0.89, "hydrogen_bonds_accepted": 0, "angle_from_the_leaving_atom": 115}, {"atoms": "Zr6–O8", "group": "OH₂", "length_ang": 2.315, "bond_order": 0.32, "charge": -0.76, "hydrogen_bonds_accepted": 0, "angle_from_the_leaving_atom": 88}, {"atoms": "Zr6–O9", "group": "OH", "length_ang": 2.009, "bond_order": 0.82, "charge": -0.91, "hydrogen_bonds_accepted": 0, "angle_from_the_leaving_atom": 116}, {"atoms": "Zr6–F10", "group": "F", "length_ang": 2.005, "bond_order": 0.66, "charge": -0.59, "hydrogen_bonds_accepted": 0, "angle_from_the_leaving_atom": 98}]}, {"point": "saddle 2", "what": "Between the two ends of its descents, Zr6–F11 forms.", "unstable_mode_per_cm": "99i", "that_mode_mostly_changes": ["Zr6–F11"], "free_energy_at_25_C_kJ_per_mol": {"ωB97M-V": -43.0, "PBE0-D3(BJ)": -27.6, "r²SCAN-D4": -46.1, "LC-ωPBE-D3(BJ)": -35.7, "ωB97M-V in C-PCM": -74.6}, "energy_without_thermal_terms_by_ωB97M-V_kJ_per_mol": -122.7, "centre": "Zr6", "centre's_charge": 1.78, "centre's_neighbours": [{"atoms": "Zr6–O5", "group": "O(Zr), which leaves", "length_ang": 1.99, "bond_order": 0.84, "charge": -0.85, "hydrogen_bonds_accepted": 0}, {"atoms": "Zr6–O7", "group": "OH", "length_ang": 2.015, "bond_order": 0.81, "charge": -0.92, "hydrogen_bonds_accepted": 0, "angle_from_the_leaving_atom": 132}, {"atoms": "Zr6–O8", "group": "OH₂", "length_ang": 2.322, "bond_order": 0.3, "charge": -0.73, "hydrogen_bonds_accepted": 0, "angle_from_the_leaving_atom": 85}, {"atoms": "Zr6–O9", "group": "OH", "length_ang": 1.995, "bond_order": 0.87, "charge": -0.86, "hydrogen_bonds_accepted": 0, "angle_from_the_leaving_atom": 115}, {"atoms": "Zr6–F10", "group": "F", "length_ang": 2.01, "bond_order": 0.64, "charge": -0.6, "hydrogen_bonds_accepted": 0, "angle_from_the_leaving_atom": 93}, {"atoms": "Zr6–F11", "group": "F", "length_ang": 3.105, "bond_order": 0.06, "charge": -0.73, "hydrogen_bonds_accepted": 2, "angle_from_the_leaving_atom": 76}]}, {"point": "intermediate 2", "what": "an intermediate with the bond whole, and a new group other than water on the metal", "molecules": "Zr₂H₉O₈F₂⁻", "free_energy_at_25_C_kJ_per_mol": {"ωB97M-V": -123.2, "PBE0-D3(BJ)": -97.7, "r²SCAN-D4": -120.5, "LC-ωPBE-D3(BJ)": -113.4, "ωB97M-V in C-PCM": -164.9}, "energy_without_thermal_terms_by_ωB97M-V_kJ_per_mol": -201.7, "centre": "Zr6", "centre's_charge": 1.74, "centre's_neighbours": [{"atoms": "Zr6–O5", "group": "O(Zr), which leaves", "length_ang": 2.035, "bond_order": 0.76, "charge": -0.87, "hydrogen_bonds_accepted": 0}, {"atoms": "Zr6–O7", "group": "OH", "length_ang": 2.108, "bond_order": 0.59, "charge": -0.88, "hydrogen_bonds_accepted": 1, "angle_from_the_leaving_atom": 88}, {"atoms": "Zr6–O8", "group": "OH₂", "length_ang": 2.375, "bond_order": 0.27, "charge": -0.74, "hydrogen_bonds_accepted": 0, "angle_from_the_leaving_atom": 87}, {"atoms": "Zr6–O9", "group": "OH", "length_ang": 2.026, "bond_order": 0.8, "charge": -0.89, "hydrogen_bonds_accepted": 0, "angle_from_the_leaving_atom": 97}, {"atoms": "Zr6–F10", "group": "F", "length_ang": 2.049, "bond_order": 0.57, "charge": -0.64, "hydrogen_bonds_accepted": 0, "angle_from_the_leaving_atom": 170}, {"atoms": "Zr6–F11", "group": "F", "length_ang": 2.036, "bond_order": 0.59, "charge": -0.63, "hydrogen_bonds_accepted": 0, "angle_from_the_leaving_atom": 94}], "imaginary_modes_counted_as_real_per_cm": ["6i"]}, {"point": "saddle 3", "what": "Between the two ends of its descents, H19 moves from O8 to O5.", "unstable_mode_per_cm": "1204i", "that_mode_mostly_changes": ["O8–H19", "O5–H19"], "free_energy_at_25_C_kJ_per_mol": {"ωB97M-V": -63.5, "PBE0-D3(BJ)": -44.3, "r²SCAN-D4": -68.6, "LC-ωPBE-D3(BJ)": -57.3, "ωB97M-V in C-PCM": -105.5}, "energy_without_thermal_terms_by_ωB97M-V_kJ_per_mol": -137.1, "centre": "Zr6", "centre's_charge": 1.8, "centre's_neighbours": [{"atoms": "Zr6–O5", "group": "OH(Zr), which leaves", "length_ang": 2.251, "bond_order": 0.38, "charge": -0.86, "hydrogen_bonds_accepted": 0}, {"atoms": "Zr6–O7", "group": "OH", "length_ang": 1.986, "bond_order": 0.9, "charge": -0.86, "hydrogen_bonds_accepted": 0, "angle_from_the_leaving_atom": 89}, {"atoms": "Zr6–O8", "group": "OH", "length_ang": 2.277, "bond_order": 0.35, "charge": -0.87, "hydrogen_bonds_accepted": 1, "angle_from_the_leaving_atom": 62}, {"atoms": "Zr6–O9", "group": "OH", "length_ang": 2.099, "bond_order": 0.6, "charge": -0.88, "hydrogen_bonds_accepted": 1, "angle_from_the_leaving_atom": 89}, {"atoms": "Zr6–F10", "group": "F", "length_ang": 2.009, "bond_order": 0.66, "charge": -0.6, "hydrogen_bonds_accepted": 0, "angle_from_the_leaving_atom": 165}, {"atoms": "Zr6–F11", "group": "F", "length_ang": 2.028, "bond_order": 0.61, "charge": -0.62, "hydrogen_bonds_accepted": 0, "angle_from_the_leaving_atom": 90}], "other_changing_bonds": [{"atoms": "O5–H19", "length_ang": 1.195, "bond_order": 0.42}, {"atoms": "O8–H19", "length_ang": 1.236, "bond_order": 0.39}]}, {"point": "intermediate 3", "what": "an intermediate with the bond whole, and a new group other than water on the metal", "molecules": "Zr₂H₉O₈F₂⁻", "free_energy_at_25_C_kJ_per_mol": {"ωB97M-V": -123.9, "PBE0-D3(BJ)": -94.4, "r²SCAN-D4": -116.4, "LC-ωPBE-D3(BJ)": -114.4, "ωB97M-V in C-PCM": -169.9}, "energy_without_thermal_terms_by_ωB97M-V_kJ_per_mol": -195.4, "centre": "Zr6", "centre's_charge": 1.79, "centre's_neighbours": [{"atoms": "Zr6–O5", "group": "OH(Zr), which leaves", "length_ang": 2.157, "bond_order": 0.48, "charge": -0.83, "hydrogen_bonds_accepted": 0}, {"atoms": "Zr6–O7", "group": "OH", "length_ang": 2.009, "bond_order": 0.84, "charge": -0.87, "hydrogen_bonds_accepted": 0, "angle_from_the_leaving_atom": 97}, {"atoms": "Zr6–O8", "group": "OH", "length_ang": 2.057, "bond_order": 0.7, "charge": -0.88, "hydrogen_bonds_accepted": 1, "angle_from_the_leaving_atom": 89}, {"atoms": "Zr6–O9", "group": "OH₂", "length_ang": 2.335, "bond_order": 0.29, "charge": -0.75, "hydrogen_bonds_accepted": 0, "angle_from_the_leaving_atom": 81}, {"atoms": "Zr6–F10", "group": "F", "length_ang": 2.036, "bond_order": 0.59, "charge": -0.63, "hydrogen_bonds_accepted": 0, "angle_from_the_leaving_atom": 88}, {"atoms": "Zr6–F11", "group": "F", "length_ang": 2.017, "bond_order": 0.63, "charge": -0.61, "hydrogen_bonds_accepted": 0, "angle_from_the_leaving_atom": 163}], "imaginary_modes_counted_as_real_per_cm": ["4i"]}, {"point": "saddle 4", "what": "Between the two ends of its descents, Zr6–O5 breaks.", "unstable_mode_per_cm": "101i", "that_mode_mostly_changes": ["O5–Zr6"], "free_energy_at_25_C_kJ_per_mol": {"ωB97M-V": -73.8, "PBE0-D3(BJ)": -53.2, "r²SCAN-D4": -73.5, "LC-ωPBE-D3(BJ)": -65.0, "ωB97M-V in C-PCM": -100.2}, "energy_without_thermal_terms_by_ωB97M-V_kJ_per_mol": -148.5, "note": "By ωB97M-V, with the thermal terms, it lies under a neighbouring minimum, and so is no barrier from that side.", "centre": "Zr6", "centre's_charge": 1.82, "centre's_neighbours": [{"atoms": "Zr6–O5", "group": "OH(Zr), which leaves", "length_ang": 3.205, "bond_order": 0.06, "charge": -0.86, "hydrogen_bonds_accepted": 1}, {"atoms": "Zr6–O7", "group": "OH", "length_ang": 2.015, "bond_order": 0.81, "charge": -0.9, "hydrogen_bonds_accepted": 0, "angle_from_the_leaving_atom": 62}, {"atoms": "Zr6–O8", "group": "OH", "length_ang": 2.083, "bond_order": 0.63, "charge": -0.87, "hydrogen_bonds_accepted": 1, "angle_from_the_leaving_atom": 73}, {"atoms": "Zr6–O9", "group": "OH", "length_ang": 1.994, "bond_order": 0.89, "charge": -0.85, "hydrogen_bonds_accepted": 0, "angle_from_the_leaving_atom": 167}, {"atoms": "Zr6–F10", "group": "F", "length_ang": 2.056, "bond_order": 0.54, "charge": -0.61, "hydrogen_bonds_accepted": 1, "angle_from_the_leaving_atom": 94}, {"atoms": "Zr6–F11", "group": "F", "length_ang": 2.026, "bond_order": 0.6, "charge": -0.63, "hydrogen_bonds_accepted": 0, "angle_from_the_leaving_atom": 80}]}, {"point": "the products' complex", "molecules": "ZrH₆O₅ + ZrH₃O₃F₂⁻", "free_energy_at_25_C_kJ_per_mol": {"ωB97M-V": -72.9, "PBE0-D3(BJ)": -57.9, "r²SCAN-D4": -73.8, "LC-ωPBE-D3(BJ)": -67.2, "ωB97M-V in C-PCM": -106.2}, "energy_without_thermal_terms_by_ωB97M-V_kJ_per_mol": -150.5, "centre": "Zr6", "centre's_charge": 1.84, "centre's_neighbours": [{"atoms": "Zr6–O5", "group": "OH₂(Zr), which leaves", "length_ang": 3.931, "bond_order": 0, "charge": -0.74, "hydrogen_bonds_accepted": 0}, {"atoms": "Zr6–O7", "group": "OH", "length_ang": 1.97, "bond_order": 0.92, "charge": -0.88, "hydrogen_bonds_accepted": 0}, {"atoms": "Zr6–O8", "group": "OH", "length_ang": 2.09, "bond_order": 0.62, "charge": -0.87, "hydrogen_bonds_accepted": 1}, {"atoms": "Zr6–O9", "group": "OH", "length_ang": 2.052, "bond_order": 0.7, "charge": -0.88, "hydrogen_bonds_accepted": 1}, {"atoms": "Zr6–F10", "group": "F", "length_ang": 2.006, "bond_order": 0.64, "charge": -0.61, "hydrogen_bonds_accepted": 0}, {"atoms": "Zr6–F11", "group": "F", "length_ang": 2.035, "bond_order": 0.6, "charge": -0.63, "hydrogen_bonds_accepted": 0}]}], "barrier": {"at_25_C_kJ_per_mol": {"ωB97M-V": 59.7, "PBE0-D3(BJ)": 53.4, "r²SCAN-D4": 51.8, "LC-ωPBE-D3(BJ)": 56.1, "ωB97M-V in C-PCM": 69.7}, "range_over_the_methods_kJ_per_mol": 17.9, "that_range_as_percent_of_ωB97M-V's_barrier": 30, "by_ωB97M-V_it_runs": "from intermediate 2 to saddle 3", "its_parts_by_ωB97M-V_kJ_per_mol": {"energy_in_a_vacuum": 37.5, "the_continuum": 27.1, "zero_point_energy": -10.5, "thermal_enthalpy": -3.3, "minus_T_times_entropy": 8.8}, "the_same_rise_by_the_structures'_B3LYP-D4_kJ_per_mol": 67.3}, "rates": [{"celsius": 25, "barrier_by_ωB97M-V_kJ_per_mol": 59.7, "log10_of_the_rate_per_second_with_1_mol_per_L_of_etchant": {"ωB97M-V": 2.3, "PBE0-D3(BJ)": 3.4, "r²SCAN-D4": 3.7, "LC-ωPBE-D3(BJ)": 3.0, "ωB97M-V in C-PCM": 0.6}}, {"celsius": 80, "barrier_by_ωB97M-V_kJ_per_mol": 61.2, "log10_of_the_rate_per_second_with_1_mol_per_L_of_etchant": {"ωB97M-V": 3.8, "PBE0-D3(BJ)": 4.7, "r²SCAN-D4": 5.0, "LC-ωPBE-D3(BJ)": 4.3, "ωB97M-V in C-PCM": 2.4}}], "net_reaction": {"about": "That bond's reaction with the neutral reagent, between separate molecules in the continuum with no explicit water, each at 1 mol/L but for water, which is pure. Against eight measured equilibria, ωB97M-V's net reactions are 28 kJ/mol (109%) too favourable for the four in which HF replaces a borate's OH, and 6 (47%) off on average for the rest. Against the NBS tables (Wagman et al., J. Phys. Chem. Ref. Data 11, Suppl. 2, 1982), ωB97M-V in SMD hydrates a lone HF 14 kJ/mol (43%) too weakly, and a water 4 kJ/mol (16%) too strongly, which by itself makes the side with HF too high.", "smiles": "F + [OH][Zr]([OH])([OH])[O][Zr]([OH])([OH])[OH] >> [OH][Zr]([OH])([OH])[F] + [OH][Zr]([OH])([OH])[OH]", "free_energy_at_25_C_kJ_per_mol": {"ωB97M-V": -51.7, "PBE0-D3(BJ)": -47.3, "r²SCAN-D4": -50.2, "LC-ωPBE-D3(BJ)": -54.2, "CCSD(T)": -39.8, "ωB97M-V in C-PCM": -50.4}, "energy_without_thermal_terms_by_ωB97M-V_kJ_per_mol": -27.8}, "other_saddles_or_held_points": {"about": "These are the structures' own B3LYP-D4 energies, with no thermal terms, above the reactants' complex. None is on the paths above.", "list": [{"between": ["the products' complex", "an intermediate with the bond whole, and a new group other than water on the metal"], "is_a_saddle": true, "energy_kJ_per_mol": -35.0, "changing_bonds_ang": ["O–Zr 2.80"]}, {"between": ["intermediate 1", "an intermediate with the bond whole, and a new group other than water on the metal"], "is_a_saddle": true, "energy_kJ_per_mol": -27.1, "changing_bonds_ang": ["O–H 1.18", "F–H 1.17"]}, {"between": ["intermediate 3", "an intermediate with the bond whole, and a new group other than water on the metal"], "is_a_saddle": true, "energy_kJ_per_mol": -23.6, "changing_bonds_ang": ["O–H 1.18", "O–H 1.25"]}, {"between": ["intermediate 3", "an intermediate with the bond whole, and a new group other than water on the metal"], "is_a_saddle": true, "energy_kJ_per_mol": -12.6, "changing_bonds_ang": ["Zr–F 3.11"]}, {"between": ["the products' complex", "intermediate 2"], "is_a_saddle": true, "energy_kJ_per_mol": -10.4, "changing_bonds_ang": ["O–Zr 3.12", "O–H 1.53", "O–H 1.03"]}, {"between": ["intermediate 3", "intermediate 1"], "is_a_saddle": true, "energy_kJ_per_mol": -6.4, "changing_bonds_ang": ["O–H 1.07", "Zr–F 3.02", "F–H 1.34"]}]}, "starts_in_the_search": 9189, "series": ["M(OH)₃–OM(OH)₃, in which what changes is the element M", "Zr(OH)₃–OZr(OH)₃ with each etchant"], "structures_ang": {"the separate cluster": ["O -2.193 0.197 0.410", "Zr -0.830 1.626 0.613", "O -0.705 2.315 2.484", "O -1.152 3.175 -0.607", "O 0.803 0.642 0.095", "Zr 1.154 -1.198 -0.498", "O -0.678 -2.026 -0.481", "O 2.355 -2.143 0.782", "O 2.017 -1.304 -2.283", "H -1.859 -0.671 0.086", "H -0.730 1.782 3.292", "H -1.416 3.128 -1.537", "H -1.011 -2.685 -1.108", "H 2.250 -2.194 1.743", "H 1.997 -0.644 -2.992"], "the reactants' complex": ["O -0.894 2.694 -0.896", "Zr -1.489 1.553 0.604", "O -2.570 0.044 -0.074", "O -2.493 2.683 1.922", "O 0.155 0.735 1.383", "Zr 1.450 -0.517 0.638", "O 3.020 0.564 0.010", "O 0.257 -2.413 0.387", "O 2.316 -1.449 2.172", "F -1.401 -1.944 -1.382", "F 0.732 1.596 -2.611", "O 0.778 -0.519 -1.444", "H -0.277 2.333 -1.594", "H -2.198 -0.718 -0.591", "H -3.113 2.357 2.590", "H 3.010 1.142 -0.767", "H -0.509 -2.345 -0.294", "H 2.608 -2.353 2.350", "H -0.074 -2.848 1.188", "H -0.079 -0.996 -1.616", "H 0.769 0.400 -1.974"], "saddle 1": ["O -1.795 0.487 -1.872", "Zr -0.335 1.444 -0.531", "O -1.374 3.146 -0.466", "O 1.091 1.504 -1.923", "O -0.607 -0.110 0.641", "Zr 0.295 -1.837 0.952", "O 0.011 -2.443 2.849", "O -0.503 -3.068 -0.365", "O 2.250 -1.672 0.531", "F 2.185 0.355 2.238", "F -1.996 -1.883 -2.150", "O 1.045 2.095 1.059", "H -2.041 0.921 -2.703", "H -2.087 3.352 0.156", "H 1.721 0.786 -2.081", "H -0.667 -3.073 3.134", "H -1.093 -2.683 -1.073", "H 2.568 -0.923 1.089", "H -1.887 -0.580 -2.006", "H 1.634 2.852 0.919", "H 1.583 1.330 1.604"], "intermediate 1": ["O 0.938 -0.092 2.007", "Zr -0.882 -0.768 1.375", "O -1.919 -0.076 2.968", "O 0.455 -2.006 -0.042", "O -1.410 0.512 -0.028", "Zr -0.524 1.656 -1.371", "O -0.225 3.562 -0.787", "O 1.491 1.227 -0.315", "O 0.425 0.685 -2.853", "F -2.128 2.060 -2.505", "F 2.180 -0.916 -1.505", "O -1.934 -2.498 1.321", "H 1.706 -0.652 2.192", "H -2.688 -0.486 3.386", "H 1.170 -1.586 -0.638", "H 0.600 4.059 -0.886", "H 1.899 0.426 -0.767", "H 1.093 0.016 -2.584", "H 1.369 0.915 0.619", "H 0.014 -2.685 -0.575", "H -1.631 -3.354 0.988"], "saddle 2": ["O -0.677 0.333 3.059", "Zr 0.612 -0.138 1.591", "O 1.855 -1.220 2.800", "O 2.207 -0.618 0.060", "O -0.616 -1.004 0.326", "Zr -1.516 -0.648 -1.413", "O -0.817 -0.478 -3.295", "O -0.660 1.500 -1.207", "O -3.363 0.093 -1.268", "F -2.051 -2.572 -1.642", "F 1.452 -1.151 -2.172", "O 0.882 1.802 0.933", "H -0.582 0.636 3.971", "H 1.683 -1.247 3.752", "H 3.067 -0.175 0.039", "H 0.146 -0.674 -3.227", "H -0.252 1.864 -2.007", "H -3.820 0.262 -0.431", "H -0.056 1.733 -0.437", "H 1.909 -0.831 -0.930", "H 0.598 2.536 1.497"], "intermediate 2": ["O -0.601 -3.460 0.136", "Zr -0.666 -1.580 -0.619", "O -2.485 -1.857 -1.467", "O 1.558 -1.556 0.111", "O -1.002 -0.136 0.642", "Zr -0.218 1.706 1.008", "O 1.692 0.814 1.050", "O 0.264 1.840 -1.314", "O -0.641 1.761 2.988", "F 0.748 3.512 1.062", "F -1.875 2.690 0.352", "O 0.220 -0.654 -2.233", "H 0.129 -3.856 0.631", "H -3.050 -1.180 -1.863", "H 1.776 -2.183 0.817", "H 2.497 1.324 0.884", "H 0.280 0.937 -1.753", "H -1.067 1.042 3.475", "H -0.364 2.374 -1.823", "H 1.720 -0.619 0.498", "H 1.084 -0.920 -2.580"], "saddle 3": ["O -1.317 0.603 -3.072", "Zr -0.337 -0.429 -1.623", "O 1.664 -0.801 -1.779", "O 0.374 1.685 -1.023", "O -0.906 -0.520 0.273", "Zr 0.389 -0.270 2.098", "O 1.927 -0.962 1.049", "O -1.770 0.441 2.223", "O 0.736 1.720 1.527", "F 1.113 0.124 3.930", "F -0.329 -2.015 2.841", "O -1.000 -2.213 -2.267", "H -1.340 1.570 -3.066", "H 1.966 -1.594 -2.246", "H 0.567 1.782 -0.026", "H 2.005 -0.982 0.070", "H -2.359 -0.135 2.734", "H 0.259 2.452 1.942", "H -1.626 -0.024 1.088", "H 1.089 2.124 -1.508", "H -1.108 -2.555 -3.165"], "intermediate 3": ["O 2.155 0.354 0.502", "Zr 1.126 0.925 -1.200", "O 0.298 -0.576 -2.228", "O 0.430 2.824 -1.498", "O -0.614 0.854 0.161", "Zr -1.616 -0.763 1.178", "O -3.491 -0.226 0.693", "O -1.303 -1.947 -0.475", "O 0.577 -1.226 1.832", "F -1.596 0.392 2.854", "F -1.994 -2.379 2.324", "O 2.741 1.178 -2.336", "H 3.100 0.152 0.448", "H -0.323 -1.133 -1.693", "H 0.949 3.433 -2.043", "H -4.067 0.395 1.158", "H -0.949 1.734 0.390", "H 0.862 -2.146 1.729", "H -1.040 -2.877 -0.491", "H 1.265 -0.658 1.352", "H 3.493 1.688 -2.656"], "saddle 4": ["O -2.965 1.884 -1.247", "Zr -1.455 1.317 -0.017", "O -1.959 -0.058 1.334", "O -1.520 2.922 1.202", "O 0.510 1.433 -0.479", "Zr 1.766 -1.312 0.599", "O 1.817 0.297 1.812", "O 0.820 -1.739 -1.206", "O 2.835 -2.756 1.465", "F -0.014 -1.961 1.398", "F 3.288 -0.646 -0.562", "O -1.319 -0.348 -1.614", "H -3.563 2.591 -0.966", "H -1.338 -0.809 1.455", "H -1.289 3.844 1.022", "H 1.443 1.084 1.380", "H 1.371 -1.643 -1.997", "H 3.270 -3.484 0.999", "H -0.506 -0.950 -1.487", "H 0.896 1.257 -1.348", "H -2.088 -0.923 -1.743"], "the products' complex": ["O 1.415 -1.841 -2.734", "Zr 1.277 -0.205 -1.551", "O 2.755 0.814 -2.460", "O 1.603 -1.056 0.203", "O 0.964 1.694 -0.275", "Zr -1.830 -0.052 1.868", "O -2.348 0.302 0.001", "O -0.381 1.454 1.905", "O -0.289 -1.380 2.137", "F -2.874 0.931 3.272", "F -3.088 -1.617 2.196", "O -0.642 0.239 -2.119", "H 1.018 -2.710 -2.584", "H 3.526 1.170 -1.996", "H 0.939 -1.197 0.926", "H -1.747 0.279 -0.789", "H 0.172 1.650 2.674", "H -0.512 -2.307 2.304", "H 0.435 1.621 0.596", "H 0.639 2.485 -0.731", "H -1.030 -0.270 -2.846"]}, "run_times": ["search by a learned potential (OrbMol-v2) plus a model of solvation, 5 runs (6 to 21 atoms): 59 to 3,182 s each on 16 vCPUs (AMD EPYC, Intel Xeon).", "convergence of saddles, with the descents to their ends, by B3LYP-D4 in C-PCM water, in PySCF, 10 runs (21 atoms): 581 to 1,133 s each on 8 vCPUs (AMD EPYC, Intel Xeon).", "relaxation of the lowest candidates by B3LYP-D4 in C-PCM water, in PySCF, 8 runs (15 to 21 atoms): 42 to 724 s each on 8 vCPUs (AMD EPYC).", "vibrations by B3LYP-D4 in C-PCM water, in PySCF, 10 runs (15 to 21 atoms): 340 to 1,345 s each on 16 vCPUs (AMD EPYC, Intel Xeon).", "def2-TZVPD single points in PySCF, in four functionals in SMD water, and in ωB97M-V also in C-PCM and a vacuum, 21 runs (2 to 21 atoms): 11 to 1,380 s each on 4 vCPUs (AMD EPYC, Intel Xeon).", "search by a learned potential (OrbMol-v2) plus a model of solvation, 4 runs (2 to 9 atoms): 11 to 308 s each on 4 vCPUs (AMD EPYC).", "relaxation of the lowest candidates by B3LYP-D4 in C-PCM water, in PySCF, 6 runs (2 to 9 atoms): 12 to 136 s each on 4 vCPUs (AMD EPYC).", "vibrations by B3LYP-D4 in C-PCM water, in PySCF, 6 runs (2 to 9 atoms): 7 to 133 s each on 4 vCPUs (AMD EPYC)."]}